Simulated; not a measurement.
{"formula": "MgTi4Ni5", "space_group": "P4/mmm", "property": "optical response and colour of a metal", "method": {"name": "r²SCAN", "program": "dft", "known_error": "In our tests on 21 metals, its reflectance near 633 nm missed the measured one by 4 percentage points in the median, but by 19 to 28 in copper, TiN and AuAl₂, and in an earlier test by 38 in VN."}, "notes": ["The spectrum is that of independent particles, without local fields or spin–orbit coupling. The free electrons' damping isn't calculated, but taken as 0.1 eV. The transitions between bands are smeared by 0.1 eV, and their lifetimes, which would smooth peaks and dips, are left out.", "A reflectance is a flat surface's at normal incidence, and the colour is that of its mirror reflection in daylight. They and ε are means over polarisations. The film is free-standing and has that mean ε, and the sunlight is AM1.5G. The sphere is far smaller than the wavelength, and a value for a range is a mean over photon energy. The dip is the lowest clear local minimum from 390 to 750 nm, and its place is only rough.", "The lowest plasmon is taken as the first energy at which ε₁ rises through zero with an ε₂ under 2, or under 5 if that zero is sharp. The strongest peak of energy loss can lie far higher. Over 8 eV ε₁ often grazes zero, so the plasmon can be many eV wide, and another zero could have counted. Its energy hasn't been tested against measurement."], "values": {"unscreened_plasma_energy_of_free_electrons_eV": 4.67, "least_unscreened_plasma_energy_over_polarisations_eV": 4.22, "polarisation_of_plasmon_and_onset": "across c", "lowest_plasmon_eV": 15.32, "interband_onset_eV": null, "reflectance_percent": {"450 nm": 50, "550 nm": 41, "633 nm": 34, "650 nm": 34}, "permittivity_at_633_nm": {"ε1": 5.6, "ε2": 8.9}, "dip_in_reflectance": {"wavelength_nm": 650, "reflectance_percent": 34}, "interband_ε2": {"0.5 eV": 75, "0.75 eV": 34, "1 eV": 22, "1.25 eV": 17, "1.5 eV": 11, "2 eV": 9.0, "3 eV": 20, "5 eV": 8.1}, "colour_CIELAB": {"L*": 70, "a*": -3, "b*": -10, "C*": 11}, "sunlight_absorbed_by_an_opaque_piece_percent": 43, "daylight_through_a_10_nm_film_percent": 32, "width_of_hyperbolic_range_eV": 0.0, "absorption_of_a_small_sphere_in_water_um2_per_um3": {"400 to 700 nm": 11, "700 to 1350 nm": 9.2}, "mean_interband_ε2_from_800_to_2500_nm": 27}, "structure": {"cell": {"a": 2.991, "c": 15.191}, "sites": [["Mg", "1a", 0, 0, 0], ["Ti", "2g", 0, 0, 0.2028], ["Ti", "2g", 0, 0, 0.4017], ["Ni", "1d", 0.5, 0.5, 0.5], ["Ni", "2h", 0.5, 0.5, 0.1183], ["Ni", "2h", 0.5, 0.5, 0.3024]], "relaxed_in": "r²SCAN", "starting_structure": "a calculated one from the Alexandria database"}, "ground_state": {"method": "r²SCAN", "program": "dft", "energy_above_hull_meV_per_atom": 56, "magnetic_order": "none"}, "notes_on_the_results": {"notes": ["The free electrons' plasma energy is 4.67 eV (4.9 across c and 4.2 along c). The plasmon is given for light polarised across c, where the crystal conducts best. That polarisation's ε₁ first rises through zero at 1.78 eV, but with an ε₂ of 8.8 that is too damped to count as a plasmon. The lowest zero that is sharp, or has little loss, is the plasmon at 15.32 eV.", "Up to 8 eV, the mean ε₂ of the transitions between bands has a local peak of 20 at 2.8 eV. For light polarised across c, the ε₂ of the transitions between bands is already over 1 at 0.3 eV, the lowest energy that is looked at, so no onset is given. A clear window, in which it stays under 1 just above the plasmon, is looked for only where the plasmon lies under 5 eV.", "Between 0.5 and 5 eV, a small sphere of it in water absorbs with its most prominent peak at 1.68 eV, where its cross-section for each volume is 19 μm² per μm³ and ε is −0.24 + 7.8i for the polarisation that absorbs most. By 5 eV that cross-section has risen further, to 46. The sphere's plasmon needs ε₁ near −3.5 and a small ε₂.", "From 1.69 eV to 1.77 eV, ε₁ is negative for one polarisation and positive for another, and that is the widest of several such stretches. But to count as hyperbolic it has to be larger in size than ε₂ in both, and no such range is 0.05 eV wide. Within that stretch it comes nearest at 1.73 eV, where ε is −1.4 + 9.1i across c and 1.1 + 7.9i along c."]}, "run_times": {"this_property": ["r²SCAN single point with independent-particle optics (10 atoms, 400 k-points, 165 bands, k·p interpolation between the k-points): 1.9 min on 4 vCPUs (AMD EPYC)."]}}